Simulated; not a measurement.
{"formula": "Pd5Bi", "space_group": "C2/m", "property": "optical response and colour of a metal", "method": {"name": "r²SCAN", "program": "dft", "known_error": "In our tests on 21 metals, its reflectance near 633 nm missed the measured one by 4 percentage points in the median, but by 19 to 28 in copper, TiN and AuAl₂, and in an earlier test by 38 in VN."}, "notes": ["The spectrum is that of independent particles, without local fields or spin–orbit coupling. The free electrons' damping isn't calculated, but taken as 0.1 eV. The transitions between bands are smeared by 0.1 eV, and their lifetimes, which would smooth peaks and dips, are left out.", "A reflectance is a flat surface's at normal incidence, and the colour is that of its mirror reflection in daylight. They and ε are means over polarisations. The film is free-standing and has that mean ε, and the sunlight is AM1.5G. The sphere is far smaller than the wavelength, and a value for a range is a mean over photon energy.", "The lowest plasmon is taken as the first energy at which ε₁ rises through zero with an ε₂ under 2, or under 5 if that zero is sharp."], "values": {"unscreened_plasma_energy_of_free_electrons_eV": 3.9, "least_unscreened_plasma_energy_over_polarisations_eV": 3.51, "polarisation_of_plasmon_and_onset": "in the direction in which the crystal conducts best", "lowest_plasmon_eV": null, "interband_onset_eV": null, "reflectance_percent": {"450 nm": 59, "550 nm": 62, "633 nm": 64, "650 nm": 64}, "permittivity_at_633_nm": {"ε1": -8.7, "ε2": 21}, "interband_ε2": {"0.5 eV": 92, "0.75 eV": 77, "1 eV": 58, "1.25 eV": 42, "1.5 eV": 31, "2 eV": 20, "3 eV": 11, "5 eV": 5.6}, "plasmonic_quality_−ε1/ε2_at_633_nm": 0.41, "colour_CIELAB": {"L*": 83, "a*": 0, "b*": 3, "C*": 3}, "sunlight_absorbed_by_an_opaque_piece_percent": 34, "daylight_through_a_10_nm_film_percent": 22, "width_of_hyperbolic_range_eV": 0.0, "absorption_of_a_small_sphere_in_water_um2_per_um3": {"400 to 700 nm": 17, "700 to 1350 nm": 3.8}, "mean_interband_ε2_from_800_to_2500_nm": 59}, "structure": {"cell": {"a": 4.916, "b": 8.695, "c": 4.865, "beta": 108.95}, "sites": [["Pd", "2a", 0, 0, 0], ["Pd", "4g", 0, 0.3288, 0], ["Pd", "4h", 0, 0.1655, 0.5], ["Bi", "2d", 0, 0.5, 0.5]], "relaxed_in": "r²SCAN", "starting_structure": "a calculated one from the Alexandria database"}, "ground_state": {"method": "r²SCAN", "program": "dft", "energy_above_hull_meV_per_atom": 0, "magnetic_order": "none"}, "notes_on_the_results": {"notes": ["The free electrons' plasma energy is 3.90 eV (4.1 along b, 4.1 at 26° from a and 3.5 at 45° from c). The plasmon is given for light polarised in the direction in which the crystal conducts best. That polarisation's ε₁ first rises through zero at 8.19 eV, but with an ε₂ of 2.9 that is too damped to count as a plasmon. With such a loss a zero counts only if its width is under a fifth of its energy, and this one's width is more than that energy. That polarisation has no plasmon up to 24 eV.", "For light polarised in the direction in which the crystal conducts best, the ε₂ of the transitions between bands is already over 1 at 0.3 eV, the lowest energy that is looked at, so no onset is given.", "At 633 nm, depending on the polarisation, the reflectance runs from 61 to 66%, a contrast of 5 points.", "The absorption of a small sphere of it in water has no strong, clear peak between 0.5 and 5 eV, but rises to 83 μm² per μm³ by 5 eV. The sphere's plasmon needs ε₁ near −3.5 and a small ε₂.", "From 0.41 eV to 0.78 eV, ε₁ is negative for one polarisation and positive for another. But to count as hyperbolic it has to be larger in size than ε₂ in both, and no such range is 0.05 eV wide. Within that stretch it comes nearest at 0.52 eV, where ε is −13 + 95i at 31° from c and 12 + 96i at 50° from a."]}, "run_times": {"this_property": ["r²SCAN single point with independent-particle optics (6 atoms, 600 k-points, 55 empty bands): 96 min on 4 vCPUs (AMD EPYC)."]}}